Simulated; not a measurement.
{"material": "amorphous Sc₁O₁.₀₉N₀.₂₇ on 3C-SiC", "family": "amorphous insulators on silicon, germanium and other cubic channels", "design": {"channel": "3C-SiC", "host": "Sc", "guest": null, "share": 0.2, "nitrogen": 0.2}, "what": "one periodic stack of amorphous Sc₁O₁.₀₉N₀.₂₇ and 3C-SiC(001), with two interfaces", "formula": "Sc38C60N14O56Si70", "method": "A stack is periodic, with two abrupt interfaces on 3C-SiC(001), and has no native oxide, interlayer, hydrogen or fixed charge. Both of the channel's faces end in Si. The insulator has just enough extra anions to take the electrons of the faces' cut bonds. The insulator was melted and quenched between the faces by the learned potential PET-MAD, with every mass set to 25 u, under restraints that keep the channel whole, its back bonds free of anions, the anions apart and the film unpolarised. Then r²SCAN relaxed it for up to about eight steps at one k-point, with the channel's inner planes held, and lined up the two sides by the potentials at their atoms. The insulator's edges are medians over 6 cells of the glass alone, which PET-MAD quenched and r²SCAN relaxed. They are from PBE0 with 1/ε∞ of exact exchange, in one snapshot of PET-MAD's zero-point and 300 K vibrations. The channel's edges are HSE06's at r²SCAN's lattice, with the valence edge raised as spin–orbit coupling raises r²SCAN's. The code is our DFT code, but for the channel's lattice and spin–orbit shift and the glass's ε∞, which are VASP's.", "check_against_measurements": {"summary": "This method failed its check, against internal photoemission from one group on 12 channels and photoemission from seven groups on silicon. Between channels, a change in the insulator's conduction edge over the channel's valence edge was 0.68 eV off (root mean square), where 0.5 was allowed and predicting no change gives 0.70. A change of insulator was 0.69 eV off for electrons, against 0.64, and 0.87 for holes, against 0.92. Without silica, both were about twice as far off as predicting no change. Against internal photoemission, the conduction edges of insulators other than silica lay 0.5 eV too low on silicon, on average, and 0.5 eV too high on germanium. Barriers for holes were 0.7 eV too high on average, and Al₂O₃'s and HfO₂'s on silicon 0.9 to 2.3 eV too high. Nine of the alloy channels weren't compared, SiGe among them. The channel's gap, which the barrier for electrons subtracts, is unchecked, as are the density, the permittivity and the bonds.", "properties": {}}, "caveats": ["The potential feels no long-range field, and it sets where the ions near the interface end up, and so the interface's dipole. Melting eight pairs again in r²SCAN moved their mean barriers by up to 0.7 eV, and the standard errors leave that out.", "A stack has a gap if r²SCAN gives it over 0.3 eV at its one k-point. The others are averaged in, and the mean is unsound if they are the majority.", "By our own rule, a cell is partly crystallised if its cations' strongest Bragg peak is over half a perfect crystal's. Glassy ones have 0.15 to 0.4 of it, and some lie between.", "The hybrid's gaps of these glasses can miss those of real films by about 2 eV either way. Silica's is 9.9 eV against a measured 8.9 (Afanas'ev and Stesmans, 2000)."], "this_stack": {"electron_barrier_ev": 2.285, "hole_barrier_ev": -0.246, "r2scan_gap_at_one_k_point_ev": 1.659}, "mean_of_all_stacks": {"electron_barrier_ev": 1.811, "hole_barrier_ev": 0.227, "percent_with_a_gap": 100.0}, "partly_crystallised": false, "strongest_bragg_peak_of_the_cations": 0.335, "mean_atom_of_the_channel_faces": {"bonds_to_insulator_anions": 2.0, "bonds_to_insulator_cations": 0.0, "bonds_along_the_face": 0.0, "share_with_under_four_bonds": 0.0}, "largest_force_left_ev_angstrom": 0.076, "quench_ps": 13.8, "structure_from_learned_potential": {"lattice_angstrom": [[8.708, 4.354, 0.0], [-4.354, 8.708, 0.0], [0.0, 0.0, 31.747]], "sites_fractional": [["Si", 0.9955, 0.9996, 0.4095], ["Si", 0.282, 0.094, 0.4062], ["Si", 0.2158, 0.4022, 0.4102], ["Si", 0.489, 0.4958, 0.4123], ["Si", 0.4183, 0.8049, 0.4067], ["Si", 0.7011, 0.9032, 0.4099], ["Si", 0.5693, 0.1966, 0.4108], ["Si", 0.9221, 0.304, 0.4152], ["Si", 0.7679, 0.6068, 0.4199], ["Si", 0.1336, 0.698, 0.414], ["C", 0.2465, 0.249, 0.3751], ["C", 0.3491, 0.9491, 0.3748], ["C", 0.4521, 0.6491, 0.3757], ["C", 0.5435, 0.3479, 0.3763], ["C", 0.6476, 0.0544, 0.3785], ["C", 0.7477, 0.7505, 0.3785], ["C", 0.8491, 0.4539, 0.3839], ["C", 0.9484, 0.1524, 0.3778], ["C", 0.0519, 0.8436, 0.3804], ["C", 0.1572, 0.5515, 0.3773], ["Si", 0.0975, 0.2007, 0.3417], ["Si", 0.1985, 0.8971, 0.342], ["Si", 0.3026, 0.6009, 0.3418], ["Si", 0.3982, 0.2995, 0.3415], ["Si", 0.5, 0.0013, 0.3415], ["Si", 0.6014, 0.6988, 0.3423], ["Si", 0.6999, 0.3993, 0.345], ["Si", 0.7982, 0.1033, 0.343], ["Si", 0.8997, 0.796, 0.3441], ["Si", 0.9993, 0.5024, 0.345], ["C", 0.15, 0.05, 0.3086], ["C", 0.45, 0.15, 0.3086], ["C", 0.35, 0.45, 0.3086], ["C", 0.65, 0.55, 0.3086], ["C", 0.55, 0.85, 0.3086], ["C", 0.85, 0.95, 0.3086], ["C", 0.75, 0.25, 0.3086], ["C", 0.05, 0.35, 0.3086], ["C", 0.95, 0.65, 0.3086], ["C", 0.25, 0.75, 0.3086], ["Si", 0.0, 0.0, 0.2743], ["Si", 0.3, 0.1, 0.2743], ["Si", 0.2, 0.4, 0.2743], ["Si", 0.5, 0.5, 0.2743], ["Si", 0.4, 0.8, 0.2743], ["Si", 0.7, 0.9, 0.2743], ["Si", 0.6, 0.2, 0.2743], ["Si", 0.9, 0.3, 0.2743], ["Si", 0.8, 0.6, 0.2743], ["Si", 0.1, 0.7, 0.2743], ["C", 0.25, 0.25, 0.24], ["C", 0.35, 0.95, 0.24], ["C", 0.45, 0.65, 0.24], ["C", 0.55, 0.35, 0.24], ["C", 0.65, 0.05, 0.24], ["C", 0.75, 0.75, 0.24], ["C", 0.85, 0.45, 0.24], ["C", 0.95, 0.15, 0.24], ["C", 0.05, 0.85, 0.24], ["C", 0.15, 0.55, 0.24], ["Si", 0.1, 0.2, 0.2057], ["Si", 0.2, 0.9, 0.2057], ["Si", 0.3, 0.6, 0.2057], ["Si", 0.4, 0.3, 0.2057], ["Si", 0.5, 1.0, 0.2057], ["Si", 0.6, 0.7, 0.2057], ["Si", 0.7, 0.4, 0.2057], ["Si", 0.8, 0.1, 0.2057], ["Si", 0.9, 0.8, 0.2057], ["Si", 1.0, 0.5, 0.2057], ["C", 0.15, 0.05, 0.1714], ["C", 0.45, 0.15, 0.1714], ["C", 0.35, 0.45, 0.1714], ["C", 0.65, 0.55, 0.1714], ["C", 0.55, 0.85, 0.1714], ["C", 0.85, 0.95, 0.1714], ["C", 0.75, 0.25, 0.1714], ["C", 0.05, 0.35, 0.1714], ["C", 0.95, 0.65, 0.1714], ["C", 0.25, 0.75, 0.1714], ["Si", 0.0, 0.0, 0.1371], ["Si", 0.3, 0.1, 0.1371], ["Si", 0.2, 0.4, 0.1371], ["Si", 0.5, 0.5, 0.1371], ["Si", 0.4, 0.8, 0.1371], ["Si", 0.7, 0.9, 0.1371], ["Si", 0.6, 0.2, 0.1371], ["Si", 0.9, 0.3, 0.1371], ["Si", 0.8, 0.6, 0.1371], ["Si", 0.1, 0.7, 0.1371], ["C", 0.25, 0.25, 0.1029], ["C", 0.35, 0.95, 0.1029], ["C", 0.45, 0.65, 0.1029], ["C", 0.55, 0.35, 0.1029], ["C", 0.65, 0.05, 0.1029], ["C", 0.75, 0.75, 0.1029], ["C", 0.85, 0.45, 0.1029], ["C", 0.95, 0.15, 0.1029], ["C", 0.05, 0.85, 0.1029], ["C", 0.15, 0.55, 0.1029], ["Si", 0.1037, 0.2048, 0.0668], ["Si", 0.2009, 0.9031, 0.069], ["Si", 0.299, 0.5988, 0.0694], ["Si", 0.397, 0.2985, 0.0674], ["Si", 0.5016, 0.9982, 0.0693], ["Si", 0.6026, 0.6963, 0.0694], ["Si", 0.7005, 0.3992, 0.0687], ["Si", 0.7993, 0.1012, 0.0685], ["Si", 0.8977, 0.8026, 0.0688], ["Si", 0.9983, 0.5038, 0.0683], ["C", 0.1566, 0.0534, 0.031], ["C", 0.4514, 0.1449, 0.0335], ["C", 0.3452, 0.4519, 0.0321], ["C", 0.6513, 0.548, 0.0342], ["C", 0.5539, 0.846, 0.0355], ["C", 0.8489, 0.9532, 0.0333], ["C", 0.7504, 0.2497, 0.0335], ["C", 0.0512, 0.3578, 0.0321], ["C", 0.9454, 0.6556, 0.0341], ["C", 0.2492, 0.7509, 0.0358], ["Si", 0.9988, 0.0087, 0.0002], ["Si", 0.3186, 0.071, 0.9968], ["Si", 0.1871, 0.4359, 0.9962], ["Si", 0.5043, 0.4904, 0.0012], ["Si", 0.4059, 0.782, 0.0049], ["Si", 0.7016, 0.8941, 0.9999], ["Si", 0.599, 0.2045, 0.0002], ["Si", 0.8994, 0.3058, 0.9996], ["Si", 0.799, 0.6011, 0.9982], ["Si", 0.0927, 0.7203, 0.0025], ["O", 0.9451, 0.2967, 0.6429], ["O", 0.6506, 0.5441, 0.8843], ["O", 0.0847, 0.8585, 0.6119], ["Sc", 0.3135, 0.1961, 0.6433], ["Sc", 0.4753, 0.9258, 0.5199], ["Sc", 0.7286, 0.2827, 0.5106], ["O", 0.7401, 0.9544, 0.7845], ["O", 0.6728, 0.8595, 0.6308], ["Sc", 0.0938, 0.276, 0.7379], ["Sc", 0.301, 0.9858, 0.739], ["Sc", 0.6124, 0.5828, 0.5089], ["O", 0.5944, 0.2608, 0.7225], ["O", 0.1411, 0.5879, 0.9749], ["O", 0.4885, 0.3779, 0.806], ["N", 0.6195, 0.5515, 0.4417], ["O", 0.3685, 0.9143, 0.9752], ["O", 0.901, 0.4087, 0.7228], ["O", 0.0943, 0.6381, 0.4601], ["N", 0.8477, 0.4501, 0.9703], ["Sc", 0.6704, 0.6476, 0.6411], ["Sc", 0.8782, 0.8804, 0.6443], ["N", 0.5468, 0.8584, 0.8858], ["N", 0.3522, 0.4368, 0.4412], ["Sc", 0.1802, 0.7986, 0.6766], ["Sc", 0.4078, 0.6851, 0.5832], ["Sc", 0.4801, 0.922, 0.65], ["O", 0.6245, 0.2485, 0.4549], ["O", 0.4564, 0.644, 0.9751], ["O", 0.1718, 0.1723, 0.5956], ["O", 0.9715, 0.7256, 0.5365], ["N", 0.2541, 0.3088, 0.6958], ["O", 0.3544, 0.5053, 0.8845], ["Sc", 0.5754, 0.3833, 0.5957], ["Sc", 0.5673, 0.8956, 0.82], ["Sc", 0.953, 0.2147, 0.5854], ["O", 0.5536, 0.8616, 0.4358], ["O", 0.983, 0.8416, 0.6967], ["N", 0.5476, 0.3483, 0.9701], ["Sc", 0.9624, 0.5471, 0.5045], ["Sc", 0.4042, 0.3332, 0.7445], ["O", 0.2607, 0.9082, 0.5152], ["O", 0.1288, 0.5899, 0.6535], ["O", 0.6699, 0.661, 0.7052], ["O", 0.1393, 0.0544, 0.435], ["N", 0.2734, 0.7882, 0.7321], ["Sc", 0.148, 0.4215, 0.8908], ["O", 0.2559, 0.2426, 0.5139], ["O", 0.0854, 0.0724, 0.7476], ["O", 0.875, 0.2479, 0.4612], ["Sc", 0.7854, 0.4113, 0.9085], ["N", 0.7397, 0.7484, 0.97], ["O", 0.54, 0.1202, 0.5259], ["O", 0.5142, 0.707, 0.7982], ["Sc", 0.3964, 0.3163, 0.919], ["Sc", 0.6198, 0.0662, 0.7448], ["O", 0.8756, 0.6615, 0.6288], ["Sc", 0.4993, 0.0228, 0.9195], ["O", 0.8393, 0.0615, 0.6173], ["O", 0.7812, 0.4769, 0.5165], ["N", 0.2262, 0.6003, 0.5574], ["Sc", 0.6795, 0.458, 0.7163], ["Sc", 0.8746, 0.8822, 0.5079], ["Sc", 0.1576, 0.9889, 0.5645], ["O", 0.6936, 0.8942, 0.532], ["Sc", 0.4741, 0.7183, 0.7332], ["O", 0.4404, 0.9036, 0.5825], ["O", 0.6415, 0.0471, 0.9735], ["O", 0.2827, 0.7644, 0.4344], ["Sc", 0.2266, 0.3783, 0.563], ["Sc", 0.7514, 0.2086, 0.6605], ["O", 0.5118, 0.1877, 0.8838], ["O", 0.2091, 0.3623, 0.9514], ["O", 0.5148, 0.9251, 0.7133], ["O", 0.3421, 0.1382, 0.9509], ["Sc", 0.6585, 0.0398, 0.5822], ["O", 0.7977, 0.0639, 0.7049], ["N", 0.3711, 0.3871, 0.6144], ["O", 0.4187, 0.1335, 0.4339], ["O", 0.5478, 0.1293, 0.6331], ["O", 0.9487, 0.1553, 0.9757], ["O", 0.8404, 0.6782, 0.4608], ["O", 0.2418, 0.2583, 0.8741], ["Sc", 0.2484, 0.7089, 0.5019], ["O", 0.2359, 0.295, 0.7819], ["N", 0.4463, 0.0507, 0.7896], ["O", 0.8495, 0.9528, 0.4372], ["Sc", 0.4346, 0.2683, 0.4895], ["O", 0.5889, 0.5906, 0.5825], ["Sc", 0.0608, 0.2157, 0.4961], ["Sc", 0.3736, 0.214, 0.8273], ["Sc", 0.056, 0.6672, 0.5927], ["O", 0.4074, 0.7093, 0.6488], ["O", 0.9505, 0.4167, 0.8796], ["Sc", 0.9169, 0.9594, 0.7434], ["O", 0.4504, 0.5118, 0.7194], ["O", 0.4515, 0.7143, 0.5147], ["O", 0.0753, 0.3546, 0.4359], ["O", 0.5324, 0.398, 0.5264], ["O", 0.0496, 0.8628, 0.9762], ["O", 0.7337, 0.2457, 0.5734], ["N", 0.0208, 0.3644, 0.5406], ["Sc", 0.4923, 0.5453, 0.8389], ["Sc", 0.9357, 0.481, 0.6653], ["N", 0.9835, 0.0526, 0.5318], ["Sc", 0.5954, 0.7009, 0.9214], ["Sc", 0.3149, 0.4984, 0.6669], ["N", 0.6964, 0.4287, 0.6529], ["O", 0.2888, 0.9957, 0.6689]]}, "structure_after_r2scan": {"lattice_angstrom": [[8.708, 4.354, 0.0], [-4.354, 8.708, 0.0], [0.0, 0.0, 31.747]], "sites_fractional": [["Si", 0.9936, 0.9993, 0.409], ["Si", 0.2849, 0.0959, 0.4064], ["Si", 0.2148, 0.4073, 0.4112], ["Si", 0.4883, 0.4988, 0.4136], ["Si", 0.4169, 0.805, 0.406], ["Si", 0.7018, 0.9, 0.41], ["Si", 0.575, 0.1927, 0.4123], ["Si", 0.9279, 0.2979, 0.4158], ["Si", 0.7672, 0.6072, 0.4208], ["Si", 0.1293, 0.6991, 0.414], ["C", 0.2471, 0.2516, 0.3759], ["C", 0.3494, 0.9509, 0.3747], ["C", 0.453, 0.6496, 0.3752], ["C", 0.544, 0.3465, 0.3784], ["C", 0.6482, 0.0524, 0.3782], ["C", 0.7473, 0.7482, 0.3779], ["C", 0.8502, 0.4508, 0.3851], ["C", 0.9513, 0.1516, 0.3766], ["C", 0.0515, 0.8439, 0.38], ["C", 0.1548, 0.5529, 0.377], ["Si", 0.0991, 0.2015, 0.3419], ["Si", 0.1986, 0.8972, 0.3423], ["Si", 0.3022, 0.6012, 0.3422], ["Si", 0.3995, 0.2998, 0.3425], ["Si", 0.5008, 0.0017, 0.3417], ["Si", 0.6017, 0.6984, 0.3424], ["Si", 0.7, 0.3991, 0.3463], ["Si", 0.7989, 0.103, 0.3431], ["Si", 0.899, 0.7957, 0.3442], ["Si", 0.9989, 0.5015, 0.3455], ["C", 0.15, 0.05, 0.3086], ["C", 0.45, 0.15, 0.3086], ["C", 0.35, 0.45, 0.3086], ["C", 0.65, 0.55, 0.3086], ["C", 0.55, 0.85, 0.3086], ["C", 0.85, 0.95, 0.3086], ["C", 0.75, 0.25, 0.3086], ["C", 0.05, 0.35, 0.3086], ["C", 0.95, 0.65, 0.3086], ["C", 0.25, 0.75, 0.3086], ["Si", 0.0, 0.0, 0.2743], ["Si", 0.3, 0.1, 0.2743], ["Si", 0.2, 0.4, 0.2743], ["Si", 0.5, 0.5, 0.2743], ["Si", 0.4, 0.8, 0.2743], ["Si", 0.7, 0.9, 0.2743], ["Si", 0.6, 0.2, 0.2743], ["Si", 0.9, 0.3, 0.2743], ["Si", 0.8, 0.6, 0.2743], ["Si", 0.1, 0.7, 0.2743], ["C", 0.25, 0.25, 0.24], ["C", 0.35, 0.95, 0.24], ["C", 0.45, 0.65, 0.24], ["C", 0.55, 0.35, 0.24], ["C", 0.65, 0.05, 0.24], ["C", 0.75, 0.75, 0.24], ["C", 0.85, 0.45, 0.24], ["C", 0.95, 0.15, 0.24], ["C", 0.05, 0.85, 0.24], ["C", 0.15, 0.55, 0.24], ["Si", 0.1, 0.2, 0.2057], ["Si", 0.2, 0.9, 0.2057], ["Si", 0.3, 0.6, 0.2057], ["Si", 0.4, 0.3, 0.2057], ["Si", 0.5, 1.0, 0.2057], ["Si", 0.6, 0.7, 0.2057], ["Si", 0.7, 0.4, 0.2057], ["Si", 0.8, 0.1, 0.2057], ["Si", 0.9, 0.8, 0.2057], ["Si", 1.0, 0.5, 0.2057], ["C", 0.15, 0.05, 0.1714], ["C", 0.45, 0.15, 0.1714], ["C", 0.35, 0.45, 0.1714], ["C", 0.65, 0.55, 0.1714], ["C", 0.55, 0.85, 0.1714], ["C", 0.85, 0.95, 0.1714], ["C", 0.75, 0.25, 0.1714], ["C", 0.05, 0.35, 0.1714], ["C", 0.95, 0.65, 0.1714], ["C", 0.25, 0.75, 0.1714], ["Si", 0.0, 0.0, 0.1371], ["Si", 0.3, 0.1, 0.1371], ["Si", 0.2, 0.4, 0.1371], ["Si", 0.5, 0.5, 0.1371], ["Si", 0.4, 0.8, 0.1371], ["Si", 0.7, 0.9, 0.1371], ["Si", 0.6, 0.2, 0.1371], ["Si", 0.9, 0.3, 0.1371], ["Si", 0.8, 0.6, 0.1371], ["Si", 0.1, 0.7, 0.1371], ["C", 0.25, 0.25, 0.1029], ["C", 0.35, 0.95, 0.1029], ["C", 0.45, 0.65, 0.1029], ["C", 0.55, 0.35, 0.1029], ["C", 0.65, 0.05, 0.1029], ["C", 0.75, 0.75, 0.1029], ["C", 0.85, 0.45, 0.1029], ["C", 0.95, 0.15, 0.1029], ["C", 0.05, 0.85, 0.1029], ["C", 0.15, 0.55, 0.1029], ["Si", 0.1034, 0.2042, 0.0667], ["Si", 0.2015, 0.9022, 0.0688], ["Si", 0.2989, 0.5976, 0.069], ["Si", 0.397, 0.2978, 0.0673], ["Si", 0.5018, 0.9972, 0.0691], ["Si", 0.6027, 0.6959, 0.0691], ["Si", 0.7005, 0.3988, 0.0684], ["Si", 0.7992, 0.1007, 0.0684], ["Si", 0.8978, 0.8016, 0.0685], ["Si", 0.9989, 0.5029, 0.068], ["C", 0.1566, 0.0525, 0.0313], ["C", 0.4513, 0.1435, 0.0339], ["C", 0.3448, 0.4499, 0.0317], ["C", 0.6509, 0.5473, 0.0343], ["C", 0.5536, 0.8453, 0.0353], ["C", 0.849, 0.9524, 0.0336], ["C", 0.7501, 0.2485, 0.0337], ["C", 0.0513, 0.3565, 0.0321], ["C", 0.9462, 0.6544, 0.0342], ["C", 0.2499, 0.7498, 0.0359], ["Si", 0.9989, 0.007, 0.0005], ["Si", 0.3183, 0.0702, 0.9973], ["Si", 0.1861, 0.4324, 0.9951], ["Si", 0.5044, 0.4886, 0.0011], ["Si", 0.4058, 0.7807, 0.0045], ["Si", 0.7023, 0.8923, 0.9999], ["Si", 0.5983, 0.2025, 0.0003], ["Si", 0.8993, 0.3049, 0.9996], ["Si", 0.7999, 0.5985, 0.998], ["Si", 0.0935, 0.7181, 0.0026], ["O", 0.9577, 0.2544, 0.6417], ["O", 0.6392, 0.5248, 0.8866], ["O", 0.0875, 0.8197, 0.6128], ["Sc", 0.3288, 0.1521, 0.6413], ["Sc", 0.4769, 0.874, 0.5241], ["Sc", 0.7697, 0.2625, 0.5101], ["O", 0.7488, 0.9174, 0.7848], ["O", 0.6744, 0.8201, 0.6311], ["Sc", 0.1078, 0.2352, 0.7362], ["Sc", 0.3104, 0.945, 0.7375], ["Sc", 0.6433, 0.5562, 0.511], ["O", 0.6116, 0.2186, 0.7226], ["O", 0.1421, 0.5857, 0.9756], ["O", 0.4956, 0.3473, 0.8057], ["N", 0.6209, 0.5481, 0.4426], ["O", 0.3665, 0.913, 0.9753], ["O", 0.9137, 0.3617, 0.7215], ["O", 0.087, 0.6411, 0.4603], ["N", 0.8458, 0.4473, 0.9704], ["Sc", 0.6732, 0.6067, 0.642], ["Sc", 0.875, 0.8435, 0.6489], ["N", 0.551, 0.8515, 0.8871], ["N", 0.3454, 0.4576, 0.4423], ["Sc", 0.18, 0.7562, 0.6773], ["Sc", 0.4069, 0.6191, 0.5829], ["Sc", 0.4795, 0.8721, 0.6488], ["O", 0.6393, 0.2191, 0.4578], ["O", 0.4571, 0.6422, 0.9748], ["O", 0.1874, 0.1276, 0.5936], ["O", 0.9403, 0.6717, 0.5416], ["N", 0.2716, 0.263, 0.6947], ["O", 0.3375, 0.4735, 0.8791], ["Sc", 0.5892, 0.3408, 0.5949], ["Sc", 0.5745, 0.8687, 0.8203], ["Sc", 0.9641, 0.1588, 0.5849], ["O", 0.5523, 0.8588, 0.4352], ["O", 0.9891, 0.7949, 0.6997], ["N", 0.5482, 0.3463, 0.9705], ["Sc", 0.999, 0.5098, 0.5067], ["Sc", 0.4189, 0.2896, 0.7442], ["O", 0.2724, 0.8554, 0.5131], ["O", 0.1391, 0.5472, 0.6522], ["O", 0.6787, 0.6192, 0.7065], ["O", 0.1412, 0.052, 0.4344], ["N", 0.2816, 0.7457, 0.7316], ["Sc", 0.1373, 0.3766, 0.8874], ["O", 0.2649, 0.2309, 0.5105], ["O", 0.0972, 0.0327, 0.7463], ["O", 0.8952, 0.2112, 0.4587], ["Sc", 0.7694, 0.3862, 0.9104], ["N", 0.7411, 0.7468, 0.9706], ["O", 0.5192, 0.0738, 0.5341], ["O", 0.5197, 0.6788, 0.7993], ["Sc", 0.3953, 0.3108, 0.9183], ["Sc", 0.6299, 0.0233, 0.7432], ["O", 0.8803, 0.6247, 0.6325], ["Sc", 0.4984, 0.0172, 0.9201], ["O", 0.8444, 0.0197, 0.6184], ["O", 0.8122, 0.4506, 0.499], ["N", 0.2091, 0.555, 0.55], ["Sc", 0.6911, 0.4172, 0.717], ["Sc", 0.8781, 0.8354, 0.5086], ["Sc", 0.1771, 0.9355, 0.5647], ["O", 0.6954, 0.861, 0.5335], ["Sc", 0.4842, 0.6771, 0.734], ["O", 0.4198, 0.8433, 0.5846], ["O", 0.6418, 0.0455, 0.9737], ["O", 0.2805, 0.7624, 0.4328], ["Sc", 0.22, 0.3359, 0.563], ["Sc", 0.7706, 0.171, 0.6618], ["O", 0.5223, 0.1843, 0.8863], ["O", 0.205, 0.3574, 0.9503], ["O", 0.5193, 0.883, 0.713], ["O", 0.3446, 0.1374, 0.9519], ["Sc", 0.6659, 0.0031, 0.5831], ["O", 0.809, 0.0116, 0.7033], ["N", 0.3795, 0.3609, 0.6107], ["O", 0.4208, 0.136, 0.4343], ["O", 0.5448, 0.0873, 0.6316], ["O", 0.9482, 0.1527, 0.9762], ["O", 0.8309, 0.6923, 0.4604], ["O", 0.2432, 0.2175, 0.8752], ["Sc", 0.2761, 0.6522, 0.4948], ["O", 0.2457, 0.2592, 0.7815], ["N", 0.4573, 0.0218, 0.7892], ["O", 0.8494, 0.9504, 0.4351], ["Sc", 0.4601, 0.2228, 0.497], ["O", 0.6037, 0.5493, 0.5826], ["Sc", 0.0745, 0.1675, 0.4949], ["Sc", 0.3796, 0.1856, 0.8273], ["Sc", 0.0504, 0.6328, 0.5938], ["O", 0.4245, 0.6562, 0.6487], ["O", 0.9357, 0.3726, 0.8816], ["Sc", 0.9286, 0.9184, 0.7449], ["O", 0.4615, 0.4694, 0.7199], ["O", 0.4656, 0.6621, 0.518], ["O", 0.0752, 0.3596, 0.4375], ["O", 0.5742, 0.362, 0.5265], ["O", 0.0495, 0.8611, 0.9769], ["O", 0.7466, 0.2021, 0.5721], ["N", 0.0129, 0.3126, 0.5396], ["Sc", 0.4896, 0.5158, 0.8379], ["Sc", 0.9441, 0.4398, 0.6646], ["N", 0.0033, 0.0045, 0.5314], ["Sc", 0.6019, 0.6937, 0.9213], ["Sc", 0.3269, 0.4572, 0.6669], ["N", 0.7085, 0.387, 0.6533], ["O", 0.2922, 0.9534, 0.6687]]}, "definitions": "The barrier for holes is the channel's valence edge less the insulator's, and that for electrons is the insulator's conduction edge less the channel's. By our own rule, the glass's valence edge passes over one filled level for every 20 anions, which in oxides usually puts it 0.2 to 0.7 eV under the highest, and with nitrogen can put it further. Its conduction edge passes over up to as many empty levels that are spread over fewer than ten atoms.", "run_times": ["r²SCAN and HSE06 on the channel's crystal in our DFT code (8 atoms): 9 s on 16 vCPUs (AMD EPYC).", "melt, quench and vibrations of the glass with PET-MAD, 6 runs (111 atoms): 2,150 to 3,052 s each on 4 vCPUs (AMD EPYC).", "r²SCAN relaxation of the glass in our DFT code, 6 runs (111 atoms): 110 to 564 s each on 16 vCPUs (AMD EPYC).", "levels of the glass in our DFT code, once with HSE06 and twice with dielectric-dependent PBE0, 6 runs (111 atoms): 247 to 531 s each on 16 vCPUs (AMD EPYC).", "melt and quench of the insulator on the channel with PET-MAD, 10 runs (238 atoms): 1,151 to 2,953 s each on 16 vCPUs (AMD EPYC).", "r²SCAN relaxation of the stack in our DFT code, 10 runs (238 atoms): 94 to 284 s each on 16 vCPUs (AMD EPYC, Intel Xeon)."]}